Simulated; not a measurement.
{"material": "P-3m1 Ta₂C(10-10) on Pmmn Cu₃Al(100)", "family": "joints between two conductors", "design": {"substrate": "Cu3Al", "film": "Ta2C", "fit": 1}, "method": "One abrupt interface between two stoichiometric slabs in vacuum, at 0 K, with the film strained to the substrate. Indices are on the axes of each space group's standard setting. Each crystal was relaxed beforehand in r²SCAN+rVV10 in VASP. The learned potential PET-MAD ranked its faces and endings, and with D3 chose the arrangement, and but for magnetic metals and some other magnets set the film's thinning and inner displacements and each slab's far face, which DFT holds as they are. r²SCAN+rVV10 in our DFT code (PAW, 480 eV, dipole correction) relaxed up to 6 Å on each side of the interface, and the same atoms of each slab alone, for up to three pairs of endings. The values are those of the pair with the highest work of separation less the cost of its two cuts, which is the potential's less what the bare slabs gain in DFT.", "check_against_measurements": {"summary": "The works were compared with published values for 30 pairs. The 6 pairs of solid elements, whose values rest on estimated surface energies, were 0.27 J/m² off (root mean square), but the 24 of a metal on a carbide, nitride or boride, mostly measured as liquid drops and then raised by 28% (the median by which the solid metals' calculated surface energies exceed their liquids' measured surface tensions), were 1.3 J/m² too high on average, and their differences hardly beat predicting none (1.15 against 1.26 J/m²). The work functions of 41 faces, nearly all of elements, were 0.31 eV off, and 0.11 eV too low on average. Works between other compounds, and the distance, are unchecked. About a fifth of the library was added after this comparison: most of its magnets, ordered alloys and semimetals, every crystal of over 24 atoms, and those with Pr, Nd or a noble gas.", "properties": {"work of separation": {"bar": "missed, with an error in a change of 1.18 J/m², against a bar of 0.45 and 1.44 for predicting no change", "least_change_taken_as_resolved": "1.45 J/m²"}, "contact potential": {"bar": "missed, with an error in a change of 0.41 eV, against a bar of 0.30 and 0.82 for predicting no change", "least_change_taken_as_resolved": "0.45 eV"}}}, "warnings": ["Nothing tests how far the two crystals would react in time, or whether this interface could be grown. Other faces, endings or oxygen contents can give very different values."], "substrate": {"formula": "Cu3Al", "space_group": "Pmmn", "lattice_lengths_A": [4.175, 5.096, 4.498], "face": "(100)", "cells_in_the_ending": 1, "outer_planes_before_relaxing": "Cu₃Al, Cu₃Al at 2.1 Å", "on_the_relaxed_bare_face": "each element's outermost atom lies at a depth of 0.0 Å for Al and 0.1 Å for Cu", "bare_work_function_eV": 4.93}, "film": {"formula": "Ta2C", "space_group": "P-3m1", "lattice_lengths_A": [3.103, 3.103, 4.935], "face": "(10-10)", "cells_in_the_ending": 1, "outer_planes_before_relaxing": "Ta, Ta at 0.9 Å, C at 1.8 Å, Ta at 2.7 Å", "on_the_relaxed_bare_face": "each element's outermost atom lies at a depth of 0.0 Å for Ta and 1.7 Å for C", "note": "The lattice lengths are the unstrained crystal's, and the bare levels the strained film's.", "bare_work_function_eV": 4.37}, "fit": "3 cells of Ta₂C(10-10) on 2 of Cu₃Al(100), with [0001] along [010], in 45.8 Å² and 93 atoms; the film is strained by +3.3% and −3.4% in the plane and +0.0% along its normal", "values": {"work_of_separation_J_per_m2": 4.14, "shortest_distance_across_A": 2.48, "contact_potential_eV": -0.56}, "standard_errors": {}, "definitions": {"work_of_separation_J_per_m2": "The energy to part the interface into two relaxed slabs, with the film still strained.", "shortest_distance_across_A": "The shortest distance between an atom of the substrate and one of the film.", "contact_potential_eV": "The film's work function less the substrate's, on the bare faces that join."}, "search": ["the learned potential PET-MAD, with D3's dispersion, relaxed 30 placings of 3 pairs of endings, and has a work of separation of 4.51 J/m² for this one", "Cu₃Al ends, before relaxing and in one cell of its face, in Cu₃Al, Cu₃Al at 2.1 Å", "Ta₂C ends, before relaxing and in one cell of its face, in Ta, Ta at 0.9 Å, C at 1.8 Å, Ta at 2.7 Å"], "other_endings": ["in the same DFT with Ta₂C ending in C, Ta at 0.9 Å, Ta at 1.8 Å, C at 2.7 Å, which ranks 0.28 J/m² behind: contact potential +0.63 eV and work of separation 3.86 J/m², with a bare work function of 5.56 eV for Ta₂C and C–Cu nearest across (its joined cell's furthest atom, of Al, moved 0.48 Å)", "in the same DFT with Ta₂C ending in Ta, C at 0.9 Å, Ta at 1.8 Å, Ta at 2.7 Å, which ranks 0.36 J/m² behind: contact potential −1.02 eV and work of separation 3.33 J/m², with a bare work function of 3.91 eV for Ta₂C and C–Al nearest across (its joined cell's furthest atom, of Al, moved 1.09 Å)"], "bonding": "shortest distance across 2.48 Å (Ta–Cu, the film's atom first); contacts within 1.17 times their covalent radii and 0.7 Å of both atoms' shortest: Ta–Cu 26.2 per nm² at 2.48–3.24 Å, Ta–Al 13.1 per nm² at 2.81–3.01 Å", "structure": {"cell_A": [[0.0, 5.096, 0.0], [-8.996, 0.0, 0.0], [0.0, 0.0, 38.4]], "symbols": "Cu Cu Cu Al Cu Cu Cu Al Cu Cu Cu Al Cu Cu Cu Al Cu Cu Cu Al Cu Cu Cu Al Cu Cu Cu Al Cu Cu Cu Al Cu Cu Cu Al Cu Cu Cu Al Cu Cu Cu Al Cu Cu Cu Al C Ta Ta C Ta Ta C Ta Ta C Ta Ta C Ta Ta C Ta Ta C Ta Ta C Ta Ta C Ta Ta C Ta Ta C Ta Ta C Ta Ta C Ta Ta C Ta Ta C Ta Ta", "substrate_atoms": 48, "positions_from_the_learned_potential_A": [[-0.75, 5.09, 6.92], [-2.99, 3.82, 6.92], [-2.99, 1.27, 6.92], [-0.74, 2.55, 6.82], [-3.78, 2.55, 8.99], [-1.52, 3.81, 8.99], [-1.52, 1.28, 8.99], [-3.76, 5.1, 8.98], [-0.75, 5.1, 11.06], [-2.99, 3.82, 11.06], [-2.99, 1.27, 11.06], [-0.76, 2.55, 11.06], [-3.77, 2.54, 13.11], [-1.5, 3.83, 13.14], [-1.5, 1.28, 13.14], [-3.77, 0.01, 13.09], [-0.73, 0.03, 15.27], [-3.02, 3.85, 15.1], [-2.94, 1.21, 15.16], [-0.77, 2.57, 15.29], [-3.8, 2.52, 16.92], [-1.78, 3.94, 17.24], [-1.58, 1.37, 17.54], [-3.82, 0.17, 17.53], [-5.24, 5.09, 6.92], [-7.49, 3.82, 6.92], [-7.49, 1.27, 6.92], [-5.24, 2.55, 6.82], [-8.28, 2.55, 8.99], [-6.02, 3.81, 8.99], [-6.02, 1.28, 8.99], [-8.26, 5.1, 8.98], [-5.25, 5.1, 11.06], [-7.49, 3.82, 11.06], [-7.49, 1.27, 11.06], [-5.25, 2.55, 11.06], [-8.26, 2.54, 13.17], [-6.03, 3.84, 13.12], [-6.04, 1.27, 13.12], [-8.26, 5.08, 13.16], [-5.22, 0.04, 15.22], [-7.48, 3.77, 15.25], [-7.49, 1.2, 15.27], [-5.33, 2.53, 15.12], [-8.31, 2.3, 17.36], [-5.85, 3.9, 17.22], [-6.04, 1.35, 17.52], [-8.3, 4.83, 17.36], [-6.81, 1.62, 31.58], [-8.31, 0.5, 30.84], [-6.81, 2.97, 30.03], [-5.31, 1.72, 29.06], [-6.81, 0.41, 28.13], [-5.31, 3.01, 27.28], [-6.81, 1.7, 26.38], [-8.31, 0.41, 25.48], [-6.81, 2.99, 24.59], [-5.31, 1.69, 23.69], [-6.81, 0.41, 22.74], [-5.3, 3.01, 21.93], [-6.79, 1.74, 21.02], [-8.31, 0.62, 19.98], [-6.87, 3.21, 19.44], [-0.81, 1.62, 31.58], [-2.31, 0.5, 30.84], [-0.81, 2.97, 30.03], [-8.31, 1.72, 29.06], [-0.82, 0.41, 28.13], [-8.31, 3.01, 27.28], [-0.81, 1.7, 26.38], [-2.31, 0.41, 25.48], [-0.81, 2.99, 24.59], [-8.31, 1.68, 23.7], [-0.81, 0.41, 22.74], [-8.31, 3.02, 21.96], [-0.83, 1.74, 21.02], [-2.32, 0.45, 20.06], [-0.76, 3.22, 19.44], [-3.81, 1.62, 31.58], [-5.31, 0.5, 30.84], [-3.81, 2.97, 30.03], [-2.31, 1.72, 29.06], [-3.81, 0.41, 28.13], [-2.31, 3.01, 27.28], [-3.81, 1.7, 26.38], [-5.31, 0.41, 25.48], [-3.81, 2.99, 24.59], [-2.31, 1.69, 23.69], [-3.81, 0.41, 22.77], [-2.32, 3.01, 21.93], [-3.81, 1.71, 21.0], [-5.3, 0.45, 20.07], [-3.81, 3.07, 19.33]], "relaxed_positions_A": [[-0.75, 5.09, 6.92], [-2.99, 3.82, 6.92], [-2.99, 1.27, 6.92], [-0.74, 2.55, 6.82], [-3.78, 2.55, 8.99], [-1.52, 3.81, 8.99], [-1.52, 1.28, 8.99], [-3.76, 5.1, 8.98], [-0.75, 5.1, 11.06], [-2.99, 3.82, 11.06], [-2.99, 1.27, 11.06], [-0.76, 2.55, 11.06], [-3.76, 2.54, 13.11], [-1.5, 3.83, 13.15], [-1.49, 1.29, 13.15], [-3.78, 0.02, 13.09], [-0.72, 0.02, 15.3], [-3.0, 3.86, 15.09], [-2.91, 1.2, 15.19], [-0.76, 2.56, 15.32], [-3.79, 2.56, 16.91], [-1.79, 3.94, 17.25], [-1.6, 1.37, 17.55], [-3.81, 0.2, 17.6], [-5.24, 5.09, 6.92], [-7.49, 3.82, 6.92], [-7.49, 1.27, 6.92], [-5.24, 2.55, 6.82], [-8.28, 2.55, 8.99], [-6.02, 3.81, 8.99], [-6.02, 1.28, 8.99], [-8.26, 5.1, 8.98], [-5.25, 5.1, 11.06], [-7.49, 3.82, 11.06], [-7.49, 1.27, 11.06], [-5.25, 2.55, 11.06], [-8.25, 2.54, 13.2], [-6.03, 3.85, 13.14], [-6.05, 1.28, 13.12], [-8.27, 5.08, 13.17], [-5.2, 0.05, 15.22], [-7.47, 3.76, 15.3], [-7.47, 1.17, 15.31], [-5.32, 2.52, 15.11], [-8.3, 2.29, 17.38], [-5.83, 3.92, 17.23], [-6.01, 1.36, 17.52], [-8.31, 4.85, 17.41], [-6.81, 1.67, 31.65], [-8.3, 0.55, 30.92], [-6.81, 3.02, 30.1], [-5.31, 1.77, 29.14], [-6.81, 0.46, 28.2], [-5.31, 3.06, 27.36], [-6.8, 1.75, 26.45], [-8.3, 0.46, 25.56], [-6.8, 3.04, 24.66], [-5.3, 1.74, 23.77], [-6.8, 0.46, 22.84], [-5.29, 3.01, 21.98], [-6.79, 1.73, 21.08], [-8.3, 0.54, 20.11], [-6.84, 3.16, 19.44], [-0.81, 1.67, 31.65], [-2.31, 0.55, 30.92], [-0.81, 3.02, 30.1], [-8.3, 1.77, 29.14], [-0.81, 0.46, 28.2], [-8.3, 3.06, 27.36], [-0.81, 1.75, 26.45], [-2.31, 0.46, 25.56], [-0.81, 3.04, 24.66], [-8.3, 1.73, 23.77], [-0.81, 0.46, 22.84], [-8.3, 3.03, 22.01], [-0.82, 1.73, 21.08], [-2.31, 0.43, 20.12], [-0.76, 3.17, 19.45], [-3.81, 1.67, 31.65], [-5.31, 0.55, 30.92], [-3.81, 3.02, 30.1], [-2.31, 1.77, 29.14], [-3.81, 0.46, 28.2], [-2.31, 3.06, 27.36], [-3.81, 1.75, 26.45], [-5.3, 0.46, 25.56], [-3.81, 3.04, 24.66], [-2.31, 1.74, 23.77], [-3.81, 0.45, 22.85], [-2.32, 3.01, 21.98], [-3.81, 1.69, 21.06], [-5.31, 0.42, 20.13], [-3.81, 3.02, 19.34]], "largest_force_eV_per_A": 0.041}, "run_times": ["structure search with the learned potential PET-MAD and D3 (93 atoms): 131 s on 16 vCPUs (Intel Xeon).", "r²SCAN+rVV10 relaxation of a slab in our DFT code, 7 runs (45 to 93 atoms): 51 to 455 s each on 16 vCPUs (AMD EPYC, Intel Xeon).", "r²SCAN+rVV10 single point of a slab in our DFT code, 7 runs (45 to 93 atoms): 19 to 221 s each on 16 vCPUs (AMD EPYC, Intel Xeon)."]}